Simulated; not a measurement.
{"title": "Selective deposition: Mo(CO)₆ [hexacarbonylmolybdenum] on a layer of the inhibitor hexyne [3-hexyne] on bare Mo(110)", "layer": {"each_molecule_binds_by": "hexyne → C₆H₉* + ½ H₂", "molecules_in_the_full_cell": 5, "molecules_per_nm2": 3.3, "note": "The layer is taken as given here, whether or not it would form and last at a process's temperature."}, "notation": "A star marks what is bound to the surface, and an inhibitor's group is written as its formula in square brackets.", "series": [{"series": "Selective deposition: Mo(CO)₆ [hexacarbonylmolybdenum] on a layer of hexyne [3-hexyne] on each surface", "what_changes": "the surface"}, {"series": "Selective deposition: each precursor on a layer of hexyne [3-hexyne] on bare Mo(110)", "what_changes": "the precursor"}, {"series": "Selective deposition: Mo(CO)₆ [hexacarbonylmolybdenum] on a layer of each inhibitor on bare Mo(110)", "what_changes": "the inhibitor"}], "method": {"slab": "The slab was cut from the bulk crystal, with 4 atomic layers. The lowest 2 are held at the bulk's places. Its pattern was then repeated in a wider cell. Learned potentials proposed the layer's packing. For this record DFT relaxed all but the 44 held atoms of the slab's 163 (Mo₈₈C₃₀H₄₅), in a periodic cell of 12.96 by 13.34 Å at 117° (1.54 nm²) that is 30 Å high. Those atoms and that height are the full layer's.", "dft": "Plane-wave PAW DFT, with a cutoff of 540 eV (around which the plane waves fade out), a 2×2 mesh of k-points shifted from Γ by 0.5 and 0.5 of a step, Gaussian smearing of 0.2 eV and a dipole correction. Each gas is one molecule in a box, at the same cutoff. Structures were converged on r²SCAN+rVV10's own forces, to 0.05 eV/Å, or at worst 0.1, unless a doubt says otherwise, by our optimiser, in which a learned potential only chooses the next point. Each energy is then a single point with a search for lower electronic states, magnetic ones included. The values in optB88-vdW and rev-vdW-DF2 are such single points on r²SCAN+rVV10's structures, and not those methods' own minima or saddles.", "search": "The structures were proposed by the potential PET-MAD (PET-MAD-S 1.6, learned from r²SCAN without spin), with D3(BJ) added. For binding, the whole precursor was dropped on the layer from up to 32 starts, and the lowest were briefly annealed with the layer. A reaction's own start counts as bound too, unless the potential's way in to it has a hump that would hinder it. A lower start behind such a hump is noted, or listed as a reaction if it binds by over 1.8 eV. Each search's energies count from the lowest, in DFT, of a few forms of the layer alone, among them any lower one that it had itself made. These reactions were searched, unless a note says otherwise: the sort that is fastest on the clean face and up to two others, at the roomiest places that the layer leaves, and the likeliest of a few sorts of attack on the inhibitor. For each, the precursor was lowered into the layer from up to 32 starts, held with its bonds half made, and annealed. The lowest structures were climbed to saddles, or scanned along those bonds. Where the top was low, the precursor was also drawn back out by stages, to look for a higher point on its way in. DFT then converged the best path's top and its products, but didn't follow the path between them. A saddle has a negative curvature in DFT along the reacting bonds, and may have soft unstable motions besides. Where none was reached, the top is a structure that springs held, without the springs' energy, which can lie above or below the true saddle. Where the way in has a top too, the values are for the one whose free energy at 500 K is estimated to be higher, and each rate takes whichever is higher by its own method and temperature. On one way in or more, any CO or NO that lay side-on on its own metal, clear of the surface, was straightened and relaxed again. A second learned potential also annealed some of the best structures, and its structure is used where DFT found that clearly lower. A lower pose or path, or another reaction altogether, may exist.", "states": "All of these are r²SCAN+rVV10's, unless a key names another method. An atom's number is its place in the cell, and a bonded neighbour is any atom within about 1.3 times the sum of the covalent radii, which at a saddle can be a mere contact. Energies count from the surface before the step, with any arriving gas far away. The dipole is the whole cell's, and is positive where its positive end is on top. The room above a site is the mean distance to the inhibitors' nearest heavy atom from points 1.5, 3 and 4.5 Å above it, each counted up to 6 Å. Positions are those of the precursor and the atoms that hold it, with the vacuum along +z.", "rates": "Rates are by transition-state theory, from each named method's energies on r²SCAN+rVV10's structures, with a value for each temperature. The spread is the range of the methods' logarithms. rev-vdW-DF2 and optB88-vdW are close kin, so their agreement shows little. Gases are ideal, with their translation, rigid rotation, symmetry number and spin. Estimated vibrations come from a rule of ours, which turns a gas's rigid motions into soft vibrations and is fitted to calculated ones, so their prefactors are only typical ones. On 919 calculated states, most of them outside that fit, it misses the free energy's thermal part by 12% on average (about 13-fold in a rate at 280 °C), and by far more with bulky ligands, so it's shifted to match a like calculated state where there is one. For a bulky precursor that is bonded or reacting on an insulator's layer, that shift instead comes from fits of ours to how tightly its structure is held, made on about 4,000 calculated states. With each face left out in turn, they miss those states' thermal part by 5% on average (about threefold in a rate at 250 °C). They're less sure in the most crowded states, and at a top that is no saddle. On a conductor's layer the same fits are used, and are less sure, since they were made on insulators. They're corrected there by half of their mean miss on the clean face, for that precursor or else for others. Every site is taken to cover 0.2 nm², to match the calculated one, to ignore its neighbours and to trap each molecule that strikes it while it's empty. Desorption follows from that by detailed balance. “At once” marks a constant over kT/h, about 10¹³ s⁻¹, where this theory fails and no spread is given. A reaction's rate is how fast an unreacted site is converted for good, if that were its only reaction. A product can fall back until its by-product leaves, or until a further step uses it up, which is assumed to take a second. Only the time that a site spends unreacted is counted, so a rate can exceed that step's. The rate includes the wait for a molecule, so it can't exceed the collisions, and methods that all reach that limit may still differ on the barrier. Tunnelling, other conformers and a weakly bound molecule's free gliding are left out, so the spread isn't the whole error. These are single steps on an ideal face, and not rates of growth."}, "known_errors": ["This method's transition states missed our check against measurements: r²SCAN+rVV10 put 18 of 19, mostly of small molecules on silicon and metals, lower against the gas than experiments do, and was off by 0.38 eV on average (76% of their mean size, or 3.7 decades in a rate at 250 °C), and rev-vdW-DF2 by 0.30 eV (59%). A second check judged r²SCAN+rVV10's mean errors by pass marks that we fixed beforehand. Its measurements are mostly of small molecules, and its desorptions mostly of weakly bound ones, near 200 K. The 55 free-energy barriers to desorption from metals were 22% off, mostly too high, which passes, but is no better than guessing one value for all (rev-vdW-DF2 was 30% off, mostly too low, and misses). Without Au and Ag r²SCAN+rVV10's error is 32%, which would miss. The 31 on bare oxides and graphite were 18% off, which passes (rev-vdW-DF2 was 29% off, and misses). The 20 prefactors of desorption were 1.5 decades off, mostly too high, which only just passes, but is no better than guessing one value for all. The 16 free-energy barriers to a first reaction on metals were 26% off, mostly too low, which misses (rev-vdW-DF2 was 26% off, mostly too low, and misses). The 14 free-energy barriers to a layer's decomposition on metals were 51% off, mostly too high, which misses, and is no better than guessing one value for all (rev-vdW-DF2 was 50% off, and misses). The worst was four times too high, in a perfect layer that left its fragments no free site, and 3 more layers gave no value. The 10 chances that a precursor reacts at a collision were 4.2 decades off, too high in 8, which misses, and is no better than guessing one value for all (rev-vdW-DF2 was 4.0 decades off, too high in 8, and misses). About half of those references are our estimates from the dose that saturates a face, whereas the calculation is for its best site. The 12 chances that H₂ or CH₄ reacts at a collision with a metal were 1.6 decades off, too high in 12, which passes (rev-vdW-DF2 was 1.0 decades off, too high in 10, and passes). The 43 full layers' densities were 27% off, which misses. On metals the outcome was right for 42 of 43 molecules that react on heating, and 18 of 27 that leave whole, which misses. Another 5 of its slowest cases hadn't ended. No rate was checked for a precursor of Mo, Ru or Hf, on a native oxide, or for any precursor on a layer.", "The layer is one packing in a small periodic cell, on an ideal slab, and a missing molecule repeats in every cell. A real layer has a range of gaps, and boundaries and dirt, and can spread aside to make room. A co-reactant can also change it, as by hydrolysing a silane's remaining ligands. So these numbers don't say whether a real film grows. No barrier in a layer has been checked against a measurement.", "Forty cases on layers were searched again, from another seed and with twice the effort. In r²SCAN+rVV10, 76 bound states moved by 0.06 eV on average (5% of the binding), and three were lower by 0.2 to 0.9 eV. 126 reactions' tops moved by 0.15 eV (13% of their mean distance from the gas's level): 12 were lower by 0.2 to 1.3 eV, and 14 higher by 0.2 to 1.0. So the fastest rate at 250 °C moved over a hundredfold on 17 of 75 faces. Both searches share their potentials and their rules for sites, and can miss the same path.", "Outside the rates, energies are electronic ones, extrapolated to no smearing, with no zero-point, thermal or entropy terms and no spin–orbit coupling. They hold for this slab and coverage, and the slab's size wasn't varied for this case.", "These are calculated steps on ideal slabs, and no forecast of whether or where a film grows, even where the methods agree. A rule that we built on such steps called 22 of 50 published cases of selective deposition rightly (44%), where always saying “no selectivity” gets 25."], "on_the_full_layer": {"the_layer_alone": {"room_above_the_roomiest_site_Å": 2.3, "work_function_eV": 3.39, "dipole_e_Å": 1.23}, "binding": {"value": {"quantity": "adsorption energy of the whole precursor, which is negative where it binds", "eV": {"r²SCAN+rVV10": -0.48, "optB88-vdW": -0.58, "rev-vdW-DF2": -0.39}, "agreement": "The slab's 3 methods with dispersion agree on the sign, and span 0.19 eV, or 40% of r²SCAN+rVV10's value."}, "held_by": "no bond or hydrogen bond, going by distances", "shortest_distances_Å": {"its C to an inhibitor's H": 2.64}, "height_of_its_Mo_above_the_undisturbed_layer's_highest_heavy_atom_Å": 3.3, "bader_charge_of_the_bound_molecule_e": -0.03}, "reactions": [{"sort": "scission of its Mo–CO bond", "equation": "Mo(CO)₆ → Mo(CO)₅* + CO*", "outcome": "DFT converged a saddle. On the way in between the inhibitors, the potential found no hump that lay above both its own top of the reaction and a level 1.1 eV under the gas.", "doubts": ["Some of these results are doubtful; see the notes after them."], "values": [{"quantity": "energy of the saddle, from the layer and the gas apart", "eV": {"r²SCAN+rVV10": 1.25, "optB88-vdW": 1.47, "rev-vdW-DF2": 1.64}, "agreement": "The slab's 3 methods with dispersion agree on the sign, and span 0.39 eV, or 31% of r²SCAN+rVV10's value."}, {"quantity": "barrier, from the bound precursor to the saddle", "eV": {"r²SCAN+rVV10": 1.73, "optB88-vdW": 2.06, "rev-vdW-DF2": 2.02}, "agreement": "The slab's 3 methods with dispersion span 0.33 eV, or 19% of r²SCAN+rVV10's value."}, {"quantity": "that top less the same reaction's on the clean face, each from its own reactants apart, in its own cell and at its own best site, which needn't be the same one", "eV": {"r²SCAN+rVV10": 6.57, "optB88-vdW": 5.79, "rev-vdW-DF2": 6.26}, "agreement": "The slab's 3 methods with dispersion agree on the sign, and span 0.78 eV, or 12% of r²SCAN+rVV10's value."}, {"quantity": "reaction energy with all the products on the surface, from the layer and the gas apart", "eV": {"r²SCAN+rVV10": -0.82, "optB88-vdW": -0.78, "rev-vdW-DF2": -0.56}, "agreement": "The slab's 3 methods with dispersion agree on the sign, and span 0.26 eV, or 32% of r²SCAN+rVV10's value."}], "states": [{"state": "the reaction's top", "energy_eV": 1.25, "lengths_Å": {"Mo164–C165": 2.6, "C165–Mo67": 2.86}, "height_of_its_Mo_above_the_undisturbed_layer's_highest_heavy_atom_Å": 0.6, "bonded_neighbours_Å": {"Mo67": "C92 2.23, 10 Mo at 2.66 to 3.21", "Mo164": "C175 1.96, C171 2.03, C167 2.03, C173 2.04, C169 2.05, C165 2.60", "C165": "O166 1.36, Mo87 2.11, Mo164 2.60"}, "bader_charges_e": {"Mo67": 0.4, "Mo164": 1.44, "C165": -0.05}, "work_function_eV": 4.48, "dipole_e_Å": 0.3}, {"state": "the products on the surface", "energy_eV": -0.82, "lengths_Å": {"Mo164–C165": 5.4, "C165–Mo67": 2.73}, "height_of_its_Mo_above_the_undisturbed_layer's_highest_heavy_atom_Å": 2.1, "bonded_neighbours_Å": {"Mo67": "C92 2.23, 10 Mo at 2.67 to 3.21", "Mo164": "C175 1.95, C167 2.04, C173 2.05, C169 2.05, C171 2.05, H126 2.13", "C165": "O166 1.20, Mo87 2.00, Mo83 2.36"}, "bader_charges_e": {"Mo67": 0.41, "Mo164": 1.38, "C165": 0.32}, "work_function_eV": 4.42, "dipole_e_Å": 0.36}], "positions_Å": {"the reaction's top": "Mo67 6.10 6.41 12.75; Mo82 9.19 9.72 12.58; Mo83 8.71 7.00 12.72; Mo87 6.51 9.07 12.99; Mo164 7.31 8.30 17.32; C165 7.24 8.14 14.73; O166 8.42 8.60 14.23; C167 9.21 9.01 17.48; O168 10.19 9.47 17.88; C169 7.94 6.36 17.58; O170 8.30 5.32 17.89; C171 6.80 10.25 17.51; O172 6.61 11.32 17.88; C173 5.41 7.78 17.85; O174 4.41 7.56 18.37; C175 7.48 8.41 19.27; O176 7.59 8.49 20.41"}, "notes_on_the_results": {"doubts": ["Its saddle wasn't followed down to the reactants and the products."]}}], "not_searched": ["No attack on the inhibitor was searched, since none of the usual sorts suits it and this precursor."], "rates": {"celsius": [150, 250, 350], "gas_pressure_Pa": 10, "log10_collisions_with_a_site_per_second": [4.2, 4.2, 4.1], "the_whole_molecule": {"vibrations": "estimated", "entropy_of_adsorption_J_per_mol_K_at_250_C_and_1_bar": -162, "desorption": {"log10_prefactor_per_second_at_250_C": 16.4, "arrhenius_activation_energy_eV_at_250_C": {"r²SCAN+rVV10": 0.37, "optB88-vdW": 0.47}, "log10_rate_constant_per_second": {"r²SCAN+rVV10": [12.0, 12.9, "at once"], "rev-vdW-DF2": ["at once", "at once", "at once"], "optB88-vdW": [10.8, 11.9, 12.6]}}, "log10_share_of_sites_taken_if_it_did_not_react": {"r²SCAN+rVV10": [-7.8, -8.7, -9.3], "rev-vdW-DF2": [-8.9, -9.6, -10.1], "optB88-vdW": [-6.6, -7.7, -8.5], "spread": [2.3, 1.9, 1.6]}}, "reactions": [{"equation": "Mo(CO)₆ → Mo(CO)₅* + CO*", "vibrations": "estimated", "over_its_transition_state_from_the_bound_molecule": {"log10_prefactor_per_second_at_250_C": 9.8, "arrhenius_activation_energy_eV_at_250_C": {"r²SCAN+rVV10": 1.64, "rev-vdW-DF2": 1.94, "optB88-vdW": 1.97}, "log10_rate_constant_per_second": {"r²SCAN+rVV10": [-9.8, -6.0, -3.5], "rev-vdW-DF2": [-13.2, -8.8, -5.8], "optB88-vdW": [-13.6, -9.2, -6.1], "spread": [3.8, 3.2, 2.6]}}, "log10_reverse_rate_constant_per_second": {"r²SCAN+rVV10": [-13.9, -9.2, -6.0], "rev-vdW-DF2": [-15.3, -10.3, -6.9], "optB88-vdW": [-16.0, -10.9, -7.4], "spread": [2.1, 1.7, 1.4]}, "log10_chance_that_a_colliding_molecule_reacts_before_it_leaves": {"r²SCAN+rVV10": [-21.8, -18.9, -16.9], "rev-vdW-DF2": [-26.4, -22.6, -20.0], "optB88-vdW": [-24.4, -21.1, -18.7], "spread": [4.6, 3.7, 3.1]}, "log10_rate_per_site_per_second": {"r²SCAN+rVV10": [-17.6, -14.8, -12.8], "rev-vdW-DF2": [-22.2, -18.5, -15.9], "optB88-vdW": [-20.2, -16.9, -14.6], "spread": [4.6, 3.7, 3.1]}}]}}, "on_the_layer_with_one_molecule_missing": {"the_layer_alone": {"room_above_the_roomiest_site_Å": 2.9, "work_function_eV": 3.51, "dipole_e_Å": 1.14}, "binding": {"value": {"quantity": "adsorption energy of the whole precursor, which is negative where it binds", "eV": {"r²SCAN+rVV10": -0.52, "optB88-vdW": -0.59, "rev-vdW-DF2": -0.34}, "agreement": "The slab's 3 methods with dispersion agree on the sign, and span 0.25 eV, or 48% of r²SCAN+rVV10's value."}, "held_by": "bonding of its O to the face's Mo", "shortest_distances_Å": {"its O to the face's Mo": 2.4}, "height_of_its_Mo_above_the_undisturbed_layer's_highest_heavy_atom_Å": 1.9, "bader_charge_of_the_bound_molecule_e": -0.18}, "reactions": [{"sort": "scission of its Mo–CO bond", "equation": "Mo(CO)₆ → Mo(CO)₅* + CO*"}], "not_searched": ["No attack on the inhibitor was searched, since none of the usual sorts suits it and this precursor."], "rates": {"celsius": [150, 250, 350], "gas_pressure_Pa": 10, "log10_collisions_with_a_site_per_second": [4.2, 4.2, 4.1], "the_whole_molecule": {"vibrations": "estimated", "entropy_of_adsorption_J_per_mol_K_at_250_C_and_1_bar": -174, "desorption": {"log10_prefactor_per_second_at_250_C": 17.0, "arrhenius_activation_energy_eV_at_250_C": {"r²SCAN+rVV10": 0.5, "optB88-vdW": 0.56}, "log10_rate_constant_per_second": {"r²SCAN+rVV10": [11.1, 12.2, 13.0], "rev-vdW-DF2": ["at once", "at once", "at once"], "optB88-vdW": [10.3, 11.6, 12.5]}}, "log10_share_of_sites_taken_if_it_did_not_react": {"r²SCAN+rVV10": [-6.9, -8.1, -8.9], "rev-vdW-DF2": [-9.0, -9.8, -10.3], "optB88-vdW": [-6.1, -7.5, -8.4], "spread": [2.9, 2.3, 1.9]}}, "reactions": [{"equation": "Mo(CO)₆ → Mo(CO)₅* + CO*"}]}}, "run_times": ["annealing of the layer with the learned potential PET-MAD and D3(BJ), 2 runs (148 to 163 atoms): 433 to 744 s each on 16 vCPUs (AMD EPYC).", "search for the precursor's poses on the layer with the learned potential PET-MAD and D3(BJ), 2 runs (161 to 176 atoms): 614 to 717 s each on 16 vCPUs (AMD EPYC).", "search for the precursor's reaction in the layer with the learned potential PET-MAD and D3(BJ), 3 runs (161 to 176 atoms): 2,226 to 3,491 s each on 16 vCPUs (AMD EPYC).", "r²SCAN+rVV10 relaxation of a molecule in the DFT code, with the learned potential PET-MAD choosing the steps (13 atoms): 85 s on 8 vCPUs (AMD EPYC).", "r²SCAN+rVV10 single point of a molecule in the DFT code, with a search for lower electronic states (13 atoms): 46 s on 8 vCPUs (AMD EPYC).", "r²SCAN+rVV10 relaxation, with the learned potential PET-MAD choosing the steps, 11 runs (148 to 176 atoms): 95 to 1,396 s each on 16 vCPUs (AMD EPYC, Intel Xeon).", "anneals by molecular dynamics, and relaxations with a learned potential, and not DFT, 5 runs (161 to 176 atoms): 75 to 182 s each on one shared H100.", "r²SCAN+rVV10 single point, with a search for lower electronic states, 9 runs (148 to 176 atoms): 1,044 to 6,976 s each on 16 vCPUs (AMD EPYC, Intel Xeon).", "r²SCAN+rVV10 search for a saddle in the DFT code, with the learned potential PET-MAD choosing the steps, 2 runs (161 to 176 atoms): 1,888 to 2,658 s each on 16 vCPUs (Intel Xeon).", "rev-vdW-DF2 single point, with a search for lower electronic states, 9 runs (148 to 176 atoms): 557 to 3,201 s each on 16 vCPUs (AMD EPYC, Intel Xeon).", "optB88-vdW single point, with a search for lower electronic states, 9 runs (148 to 176 atoms): 568 to 2,093 s each on 16 vCPUs (AMD EPYC, Intel Xeon).", "rev-vdW-DF2 single point of a molecule in the DFT code, with a search for lower electronic states (13 atoms): 25 s on 8 vCPUs (AMD EPYC).", "optB88-vdW single point of a molecule in the DFT code, with a search for lower electronic states (13 atoms): 25 s on 8 vCPUs (AMD EPYC).", "r²SCAN+rVV10 held relaxation, with the learned potential PET-MAD choosing the steps (161 atoms): 339 s on 16 vCPUs (AMD EPYC)."]}